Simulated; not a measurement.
{"series": "on several surfaces: first SiMe₃(NMe₂) binds at X–H and loses NMe₂ as HNMe₂; and in this step Al₂Me₆ displaces the grafted silyl group, which leaves with Me", "what_changes": "the surface", "about": "These values are gathered from the members' own records, and the series may have further members that aren't given here. A pair of members is compared in the methods that have both. The methods disagree on it if two put it in opposite orders, each by more than any stated margin, and it's otherwise too close to tell if one is within that margin. Signs are counted likewise. A percentage is null where the mean size is within the margin. Agreement between methods doesn't show that they're right.", "quantities": [{"quantity": "the adsorption energy, in eV", "methods_and_checks": ["Plane-wave PAW DFT on slabs in the DFT code, with no zero-point terms. A learned potential proposed the structures, r²SCAN+rVV10 converged them, and any other method is a single point on those. This sort of step hasn't been checked against measurements. Where 17 of our saddles' energies from the gas were set against experiments, mostly for small molecules on silicon and metals, r²SCAN+rVV10 was off by 0.38 eV on average (70% of their mean size), and too low in 16. On the same structures the error was 0.30 eV (55%) in rev-vdW-DF2, 0.28 eV (51%) in RPBE. RPBE has no dispersion term, so can put a state that dispersion binds, as it does a large adsorbed molecule, far too high. The methods' agreement is therefore also counted without it."], "members": [{"member": "hydroxylated α-Al₂O₃(0001), with 15.3 bridging OH per nm²", "note": "Its own record lists a doubt. Its path starts with a bond already parted, so its barrier may be only a later part's.", "r²SCAN+rVV10": -0.75, "HSE06-D3(BJ)": -0.88, "rev-vdW-DF2": -0.67, "RPBE": 0.41, "ωB97M-V": -0.82}, {"member": "α-cristobalite SiO₂(101) with 4.9 single silanols per nm²", "note": "Its own record lists a doubt. Its path starts with a bond already parted, so its barrier may be only a later part's.", "r²SCAN+rVV10": -0.8, "HSE06-D3(BJ)": -0.88, "rev-vdW-DF2": -0.7, "RPBE": 0.42, "ωB97M-V": -0.85}], "agreement": {"margin": 0.03, "all methods but RPBE": {"on_each_member's_sign": {"agree": 2, "disagree": 0}, "on_each_pair's_order": {"agree": 0, "disagree": 0, "too_close_to_tell": 1}}, "all methods": {"on_each_member's_sign": {"agree": 0, "disagree": 2}, "on_each_pair's_order": {"agree": 0, "disagree": 0, "too_close_to_tell": 1}}, "HSE06-D3(BJ) against r²SCAN+rVV10": {"on_each_member's_sign": {"agree": 2, "disagree": 0}, "on_each_pair's_order": {"agree": 0, "disagree": 0, "too_close_to_tell": 1}, "mean_difference": -0.105, "mean_absolute_difference_as_percent_of_the_mean_size": 13.5, "mean_absolute_difference_in_changes_between_members_as_percent_of_their_mean_size": 100.0}, "rev-vdW-DF2 against r²SCAN+rVV10": {"on_each_member's_sign": {"agree": 2, "disagree": 0}, "on_each_pair's_order": {"agree": 0, "disagree": 0, "too_close_to_tell": 1}, "mean_difference": 0.09, "mean_absolute_difference_as_percent_of_the_mean_size": 11.6, "mean_absolute_difference_in_changes_between_members_as_percent_of_their_mean_size": 40.0}, "ωB97M-V against r²SCAN+rVV10": {"on_each_member's_sign": {"agree": 2, "disagree": 0}, "on_each_pair's_order": {"agree": 0, "disagree": 0, "too_close_to_tell": 1}, "mean_difference": -0.06, "mean_absolute_difference_as_percent_of_the_mean_size": 7.7, "mean_absolute_difference_in_changes_between_members_as_percent_of_their_mean_size": 40.0}, "RPBE against r²SCAN+rVV10": {"on_each_member's_sign": {"agree": 0, "disagree": 2}, "on_each_pair's_order": {"agree": 0, "disagree": 0, "too_close_to_tell": 1}, "mean_difference": 1.19, "mean_absolute_difference_as_percent_of_the_mean_size": 153.5, "mean_absolute_difference_in_changes_between_members_as_percent_of_their_mean_size": 120.0}}}, {"quantity": "the reaction energy, in eV", "methods_and_checks": ["Plane-wave PAW DFT on slabs in the DFT code, with no zero-point terms. A learned potential proposed the structures, r²SCAN+rVV10 converged them, and any other method is a single point on those. This sort of step hasn't been checked against measurements. Where 17 of our saddles' energies from the gas were set against experiments, mostly for small molecules on silicon and metals, r²SCAN+rVV10 was off by 0.38 eV on average (70% of their mean size), and too low in 16. On the same structures the error was 0.30 eV (55%) in rev-vdW-DF2, 0.28 eV (51%) in RPBE. RPBE has no dispersion term, so can put a state that dispersion binds, as it does a large adsorbed molecule, far too high. The methods' agreement is therefore also counted without it."], "members": [{"member": "hydroxylated α-Al₂O₃(0001), with 15.3 bridging OH per nm²", "note": "Its own record lists a doubt. Its path starts with a bond already parted, so its barrier may be only a later part's.", "r²SCAN+rVV10": -1.0, "HSE06-D3(BJ)": -1.14, "rev-vdW-DF2": -1.05, "RPBE": -0.93, "ωB97M-V": -1.06}, {"member": "α-cristobalite SiO₂(101) with 4.9 single silanols per nm²", "note": "Its own record lists a doubt. Its path starts with a bond already parted, so its barrier may be only a later part's.", "r²SCAN+rVV10": -1.08, "HSE06-D3(BJ)": -1.09, "rev-vdW-DF2": -0.99, "RPBE": -0.47, "ωB97M-V": -1.12}], "agreement": {"margin": 0.03, "all methods but RPBE": {"on_each_member's_sign": {"agree": 2, "disagree": 0}, "on_each_pair's_order": {"agree": 0, "disagree": 1}}, "all methods": {"on_each_member's_sign": {"agree": 2, "disagree": 0}, "on_each_pair's_order": {"agree": 0, "disagree": 1}}, "HSE06-D3(BJ) against r²SCAN+rVV10": {"on_each_member's_sign": {"agree": 2, "disagree": 0}, "on_each_pair's_order": {"agree": 0, "disagree": 1}, "mean_difference": -0.075, "mean_absolute_difference_as_percent_of_the_mean_size": 7.2, "mean_absolute_difference_in_changes_between_members_as_percent_of_their_mean_size": 162.5}, "rev-vdW-DF2 against r²SCAN+rVV10": {"on_each_member's_sign": {"agree": 2, "disagree": 0}, "on_each_pair's_order": {"agree": 0, "disagree": 1}, "mean_difference": 0.02, "mean_absolute_difference_as_percent_of_the_mean_size": 6.7, "mean_absolute_difference_in_changes_between_members_as_percent_of_their_mean_size": 175.0}, "ωB97M-V against r²SCAN+rVV10": {"on_each_member's_sign": {"agree": 2, "disagree": 0}, "on_each_pair's_order": {"agree": 1, "disagree": 0}, "mean_difference": -0.05, "mean_absolute_difference_as_percent_of_the_mean_size": 4.8, "mean_absolute_difference_in_changes_between_members_as_percent_of_their_mean_size": 25.0}, "RPBE against r²SCAN+rVV10": {"on_each_member's_sign": {"agree": 2, "disagree": 0}, "on_each_pair's_order": {"agree": 0, "disagree": 1}, "mean_difference": 0.34, "mean_absolute_difference_as_percent_of_the_mean_size": 32.7, "mean_absolute_difference_in_changes_between_members_as_percent_of_their_mean_size": 675.0}}}]}